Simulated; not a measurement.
{"fragment": "CH2C", "formula": "C2H2", "face": "D0₂₃-ZrAl₃(110)", "about": "Part of a network of reactions for the thermal atomic layer deposition of ZrAl3 on itself. The slab was cut from the crystal at rev-vdW-DF2's lattice (a = 4.007, c = 17.296 Å), and is 8.6 Å thick, with its lowest 57% of atoms held and Al outermost. In rev-vdW-DF2 it had the lowest surface energy of 26 endings of 5 low-index faces that aren't polar, each in its smallest cell, at chemical potentials midway between those of the film's equilibria with its two neighbouring solids. In rev-vdW-DF2's tests of this slab with Cl, CO and an adatom, a finer k-mesh than the energies' moved an energy of adsorption by up to 0.03 eV (1.9%), a wider cell (where the site was the same) by 0.01 eV (0.7%), and more held layers by 0.05 eV (3.6%), where the percentages are of those energies' mean size. The film is taken to be this form of the crystal, though it may grow in another, or be amorphous.", "method": "Plane-wave PAW DFT. rev-vdW-DF2 made the structures and vibrations, from starts that learned potentials proposed, and r²SCAN+rVV10, optB88-vdW and RPBE are single points on those structures. optB88-vdW is close kin to rev-vdW-DF2, so their agreement shows little, and RPBE has no dispersion, so it binds large fragments too weakly. A star marks what is adsorbed. Each fragment is alone in its cell on a clean face, where a film that grows is crowded and rough. Energies are electronic, with no zero-point energy unless they say so. The slab is Al66Zr18, with its lowest 48 atoms held, in a cell of 1.47 nm² by 25 Å, with a dipole correction. Its k-mesh is 2×2 shifted for structures and 3×3 shifted for energies, which are extrapolated from a Gaussian smearing of 0.2 eV. Each energy had a search for lower electronic states. rev-vdW-DF2's also tested for a magnet, and the other methods have spin only where it found one. Free molecules and solids were relaxed in rev-vdW-DF2 too, in cells and meshes of their own, and each method has one cutoff for them and the slab. Atoms count as bonded within 1.22 times the sum of their covalent radii plus 0.1 Å, and hollows of different stacking aren't told apart. Wavenumbers are with the slab held still, so by the reduced mass the stretch of a bond to one of its atoms is too low, by up to about half where that atom is much the lighter.", "search": "The learned potential PET-MAD relaxed 40 starts, which were made by docking it at random sites. It then tried 16 changes to the lowest. Another learned potential relaxed 96 more starts. DFT relaxed 3 of the proposed structures.", "known_errors": ["Against 9 binding energies of H, O and small molecules on Ru, Rh and Ir, derived from measurements, the mean absolute error was 0.33 eV (29% of the mean size) in rev-vdW-DF2, 0.49 (43%) in r²SCAN+rVV10, 0.33 (29%) in optB88-vdW and 0.29 (25%) in RPBE. In rev-vdW-DF2, all of them were too strong. RPBE's error is mostly that of NH₃ and two alkanes, which it binds too weakly or not at all. In rev-vdW-DF2, 7 differences between them of over 0.2 eV (0.61 on average) were 25% off, and 100% had the right sign. So rev-vdW-DF2 missed our pass mark (0.2 eV and 25%, with differences under 50% off and 85% right in sign). Trends between faces are barely tested. No measured case had a halogen, a precursor or a large ligand, or was on Mo or a compound.", "A random 75 early fragments were searched again, about three times as hard and from another seed. In rev-vdW-DF2 that found a state over 0.1 eV lower (3% of a mean formation energy) in 6 of them, by at most 0.8 eV. The larger ones among them had had about 50 to 65 starts on PET-MAD, where later ones have 112."], "formation_energy_eV": {"reaction": "2 CH4(g) → CH2C* + 3 H2(g)", "rev-vdW-DF2": 2.23, "r²SCAN+rVV10": 2.55, "optB88-vdW": 2.17, "RPBE": 2.92, "range": "0.75 eV, 30% of their mean size (0.38 eV without RPBE)", "signs": "agree"}, "in_rev-vdW-DF2": {"bonded": "C to 2 Al and 1 Zr; C to 1 Zr", "bonds_to_the_slab_Å": {"C1–Al(s)": [1.96, 1.96], "C1–Zr(s)": [2.44], "C2–Zr(s)": [2.69]}, "own_bonds_Å": {"C1–C2": 1.4, "C2–H3": 1.1, "C2–H4": 1.1}, "bader_charge_e": -1.81, "bader_charges_e": {"C1": -1.56, "C2": -0.23, "H3": -0.01, "H4": -0.01}, "work_function_eV": {"clean": 4.21, "with_it": 4.21}, "d_band_centre_of_the_bonded_atoms_when_clean_eV": 1.24, "largest_move_of_a_slab_atom_Å": 0.22, "wavenumbers_cm-1": "187 196 365 399 544 660 838 1031 1245 1419 2901 2947", "poses_and_their_eV_above_it_on_the_structures_mesh": [["C to 2 Al and 1 Zr; C to 1 Zr", 0.0], ["C to 2 Al and 1 Zr; C to 1 Zr", 0.27], ["C to 2 Al and 1 Zr; C to 1 Al", 0.41]], "structure_Å": "C1 0.00 0.00 0.58; C2 -0.87 0.85 1.27; H3 -0.51 1.78 1.74; H4 -1.79 0.48 1.74; Zr(s) -1.01 0.99 -1.41; Al(s) 1.73 0.51 -0.18; Al(s) -0.48 -1.74 -0.18"}, "run_times": ["a search for a fragment's poses with the learned potential PET-MAD (88 atoms): 153 s on 16 vCPUs (Intel Xeon).", "relaxations with a learned potential, and not DFT (88 atoms): 15 s on one shared H100.", "rev-vdW-DF2 relaxation of a slab, 4 runs (84 to 88 atoms): 34 to 137 s each on 16 vCPUs (AMD EPYC, Intel Xeon).", "rev-vdW-DF2 single point on a slab, with a search for lower electronic states, 3 runs (84 to 88 atoms): 63 to 366 s each on 16 vCPUs (AMD EPYC, Intel Xeon).", "r²SCAN+rVV10 single point on a slab, with a search for lower electronic states, 2 runs (84 to 88 atoms): 99 to 143 s each on 16 vCPUs (AMD EPYC, Intel Xeon).", "optB88-vdW single point on a slab, with a search for lower electronic states, 2 runs (84 to 88 atoms): 56 to 101 s each on 16 vCPUs (AMD EPYC, Intel Xeon).", "RPBE single point on a slab, with a search for lower electronic states, 2 runs (84 to 88 atoms): 31 to 43 s each on 16 vCPUs (AMD EPYC).", "rev-vdW-DF2 force constants of an adsorbate by finite differences in the DFT code (88 atoms): 666 s on 16 vCPUs (Intel Xeon)."]}